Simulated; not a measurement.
{"what": "the Al 2p and O 1s XPS lines at a defect", "defect": "Al in place of Zr", "place": "3.4 Å from the electrode's outer plane at interface 1, in the monoclinic ZrO₂", "stack": "monoclinic ZrO₂(010) between TiN(001) electrodes with 5.5 more O per nm²", "series": ["XPS lines: Impurities in place of the oxide's cation at interface 1, in a stack of monoclinic ZrO₂(010) between TiN(001) electrodes with 5.5 more O per nm², by the element", "XPS lines: Al in place of the oxide's cation at the interface, for monoclinic ZrO₂ between electrodes, by the electrode"], "model": "The clean cell has 300 atoms and an area of 108 Å², with sides of 10.7 and 10.8 Å. It repeats the electrode and the oxide with no vacuum, so it's a shorted capacitor with two interfaces, whose outer planes of metal are 22.0 Å apart. The electrode is 5 atomic planes of rock-salt TiN(001). It's strained by +3.3% and −2.3% in the plane, to fit the oxide, which has r²SCAN's lattice. The oxide has 6 O atoms beyond its formula for each interface. From interface 1 to 2, its planes of 8 cations have 14, 16, 16, 16, 16, 16, 16 and 14 O atoms before, between and after them. The learned potential PET-MAD annealed its faces from 2200 K, with springs that kept the electrode whole and the layers from mixing. r²SCAN took the lowest of 3 such stacks, tried 14 local disturbances on it (none of the last round lowered it by over 0.06 eV), and relaxed its atoms and period. It is one model, and a real interface has many structures.", "method": "XPS binding energies by ΔSCF in VASP 6.6.1, with plane waves to 420 eV and PAW potentials, in the meta-GGA r²SCAN, the meta-GGA LAK and the GGA PBEsol, each self-consistent. A binding energy is the total energy with one core electron taken from one atom, less the ground state's, with the atoms held. The valence electrons relax about the hole. The hole is spherical and has no spin, and the other core electrons are frozen, so there are no multiplets, spin–orbit splittings, satellites or widths. The structures were relaxed beforehand in our DFT code's r²SCAN. The runs have the one k-point (¼, ¼, 0), 0.2 eV of Gaussian smearing and no spin. The electron goes to the Fermi level, so the cell stays neutral. The hole's periodic images are removed by this study's own model of a Gaussian charge between grounded plates, with the oxide's calculated optical permittivity. The metal's electrons screen the hole, partly on its own atom, whose gain is counted in the bands within about 1 eV of the Fermi level. Holes are made only in the metal and within about 5.5 Å of it, since in so small a cell a further one and its images can pull the oxide's conduction band down to the Fermi level. The defect has the lowest form that a search found near its site, from starts that were built by rule or proposed by learned potentials. It's named as it was built, and its bonds show what it became. Only a few of the added and near atoms have a hole. Most near ones were picked for a bond to an added atom or for the largest change of their potential in our DFT code, so they aren't typical. The Fermi level sets its charge. Its own images are removed by that model too, with the static permittivity and a charge that is fitted to the far atoms' levels. The PAW files are Al_GW, N, O, Ti_sv and Zr_sv. Where mixing didn't settle, a run went on by direct minimisation, and any error from FEXCP is that first try's.", "known_errors": "Against measurements, this study's HSE06 values (r²SCAN's at metals) were off on average by 0.32 eV (28.4%) in 55 shifts of atoms at interfaces or defects (with the right sign in 50 of the 51 of 0.3 eV or more), 0.33 eV (12.1%) in 16 shifts between layers (with the right sign in 16 of the 16 of 0.3 eV or more) and 0.42 eV (42% of a typical shift of 1 eV) in 38 lines counted from another element's or from a metal's Fermi level. Our marks are 25% with nine right signs in ten for each of the first two groups, and 0.5 eV for the third. By those, the first misses. Without GeO₂'s values, whose miss led us to change Ge's PAW file, the first group was 0.29 eV (26.6%) off, and the first misses. 49 more measured values have no calculated one. A measured peak's assignment to a bonding is itself often inferred, and some were measured on another shell, as Ga's and Ge's 3d. Of the shifts in the first two groups, O's 12 were 0.50 eV (32.1%) off. As a test of the frozen core, HSE06's shifts between gas molecules were set against all-electron ΔSCF in PySCF: Al 2p was, on average over 2 shifts, 0.15 eV (12%) off; O 1s was, on average over 15 shifts, 0.02 eV (1%) off. The oxide's binding energies include this model's interface dipole, and are probably too high: against 18 measurements, such stacks' barriers for electrons in our DFT code's HSE06 were 0.8 eV off on average (25%) with oxidised interfaces and 1.3 eV (42%) with stoichiometric ones, mostly too low. In r²SCAN, in two stacks on Ru, a 4 × 4 mesh of k-points lowered the metal's line by 0.12 to 0.13 eV, which can be most of a metal atom's shift, and six of the oxide's by up to 0.06 eV (6% of a shift of 1 eV). In four stacks, twice the area moved eight of the oxide's lines by −0.07 to +0.12 eV. It raised most those whose hole draws part of an electron into the oxide, as happens where the barrier is low. ", "notes": ["With the defect, Al301 lies 1.6 Å from the site of Zr130, on which it was put; 8 bonds beyond the defect's own atoms have formed or broken, so the changes include a rearrangement of the stack."], "conventions": "A shift is positive where the binding energy is higher, and counts from a layer's mean line in the clean stack: O 1s from that of the monoclinic ZrO₂(010). A mean line is that of the layer's regular inner atoms, with their mean initial state and the mean screening of up to three of them. In the oxide they are those 3 to 5.5 Å from the metal, which screens them more than it would a thick film, and so unevenly that this zero is uncertain by a few tenths of an eV. A shift's initial-state part is that of the core's Kohn–Sham level in the ground state, and its final-state part is the rest, which comes from how the hole is screened. Each binding energy is calculated as a difference from the same line in a gas, and put on an absolute scale by the measured Al 2p at 79.33 eV in Al(C₅H₇O₂)₃ (as given in Schaaf, Lawrence Berkeley Laboratory preprint LBL-4176, 1975, on an old scale that is probably about 0.2 eV low) and O 1s at 539.9 eV in H₂O (as given in Huang, J. Chem. Theory Comput., 20, 7990, 2024). A shift uses no measured value. Bader charges are our DFT code's, in r²SCAN, without the hole. Atoms keep their numbers in the clean stack. A depth counts from the plane that divides two layers, which an interface's own atoms can lie on either side of. Added atoms follow the last. A change is an atom's binding energy with the defect, less its own in the clean stack. Places in Å count from the defect's centre, with z across the layers.", "mean_lines_of_the_clean_stack": [{"line": "O 1s", "layer": "monoclinic ZrO₂(010)", "inner_atoms": 32, "of_which_a_hole_counts_in_the_mean": 3, "shift_eV": "the zero", "O 1s binding energy from the Fermi level, eV": {"r²SCAN": 530.52, "LAK": 530.48, "PBEsol": 530.59}, "standard_deviation_of_their_initial_state_shifts_in_PBEsol_eV": 0.24, "part of the line that is screening by the other layers, in the continuum model, eV": -0.26}], "the_same_atoms_in_the_clean_stack": [{"atom": "O293", "place": "1.9 Å into the monoclinic ZrO₂(010) from the electrode's outer plane at interface 1", "bonds_angstrom": {"Ti113": 1.951, "Zr135": 2.075, "Zr130": 2.122}, "bond_angles_degrees": [111, 119, 130], "bader_charge": -1.29, "O 1s shift, eV": {"r²SCAN": -0.24, "LAK": -0.2, "PBEsol": -0.25}, "parts_of_PBEsol's_shift_eV": {"initial_state": 0.04, "final_state": -0.29}, "O 1s binding energy from the Fermi level, eV": {"r²SCAN": 530.28, "LAK": 530.29, "PBEsol": 530.34}, "its_gain_of_electrons_with_the_hole_in_r²SCAN": 0.0}, {"atom": "O150", "place": "4.6 Å into the monoclinic ZrO₂(010) from the electrode's outer plane at interface 1", "bonds_angstrom": {"Zr133": 2.112, "Zr158": 2.122, "Zr154": 2.132}, "bond_angles_degrees": [102, 108, 147], "bader_charge": -1.32, "O 1s shift, eV": {"r²SCAN": -0.2, "LAK": -0.18, "PBEsol": -0.2}, "parts_of_PBEsol's_shift_eV": {"initial_state": -0.19, "final_state": -0.01}, "O 1s binding energy from the Fermi level, eV": {"r²SCAN": 530.32, "LAK": 530.3, "PBEsol": 530.39}, "its_gain_of_electrons_with_the_hole_in_r²SCAN": 0.0}], "with_the_defect": [{"place": "3.4 Å into the monoclinic ZrO₂(010) from the electrode's outer plane at interface 1", "new_bonds_angstrom": {"Ti104–O126": 1.97, "Ti118–O124": 1.98, "O121–Zr131": 2.28, "O123–Zr136": 2.42, "O138–Al301": 1.82, "O142–Al301": 1.81, "O150–Al301": 1.85, "O289–Al301": 1.75, "O291–Al301": 2.08}, "broken_bonds_angstrom": {"N88–Ti118": 2.96, "N106–Ti118": 2.73, "Ti119–O291": 3.46, "O123–Zr135": 3.44}, "atoms_with_a_hole": [{"atom": "Al301", "which": "added", "place": "3.4 Å into the monoclinic ZrO₂(010) from the electrode's outer plane at interface 1", "bonds_angstrom": {"O289": 1.75, "O142": 1.806, "O138": 1.82, "O150": 1.848, "O291": 2.076}, "bader_charge": 2.59, "Al 2p binding energy from the Fermi level, eV": {"r²SCAN": 74.37, "LAK": 74.41, "PBEsol": 74.31}, "its_gain_of_electrons_with_the_hole_in_r²SCAN": 0.0}, {"atom": "O293", "which": "3.9 Å from the defect's centre", "place": "1.8 Å into the monoclinic ZrO₂(010) from the electrode's outer plane at interface 1", "bonds_angstrom": {"Ti113": 1.766, "Zr135": 1.99}, "bond_angles_degrees": [143], "bader_charge": -1.14, "O 1s shift, eV": {"r²SCAN": -0.91, "LAK": -0.85, "PBEsol": -0.88}, "parts_of_PBEsol's_shift_eV": {"initial_state": -0.38, "final_state": -0.5}, "O 1s binding energy from the Fermi level, eV": {"r²SCAN": 529.61, "LAK": 529.63, "PBEsol": 529.72}, "its_gain_of_electrons_with_the_hole_in_r²SCAN": 0.0, "change_eV": {"r²SCAN": -0.67, "LAK": -0.66, "PBEsol": -0.63}, "parts_of_PBEsol's_change_eV": {"initial_state": -0.42, "final_state": -0.21}}, {"atom": "O150", "which": "bonded to the added Al", "place": "4.4 Å into the monoclinic ZrO₂(010) from the electrode's outer plane at interface 1", "bonds_angstrom": {"Al301": 1.848, "Zr133": 2.267, "Zr154": 2.285, "Zr158": 2.287}, "bader_charge": -1.5, "O 1s shift, eV": {"r²SCAN": 0.44, "LAK": 0.46, "PBEsol": 0.4}, "parts_of_PBEsol's_shift_eV": {"initial_state": 0.12, "final_state": 0.28}, "O 1s binding energy from the Fermi level, eV": {"r²SCAN": 530.96, "LAK": 530.94, "PBEsol": 531.0}, "its_gain_of_electrons_with_the_hole_in_r²SCAN": 0.0, "change_eV": {"r²SCAN": 0.64, "LAK": 0.64, "PBEsol": 0.61}, "parts_of_PBEsol's_change_eV": {"initial_state": 0.31, "final_state": 0.3}}], "near_atoms_angstrom": {"Al301": [0.0, 0.0, 0.0], "O289": [0.44, 0.06, -1.69], "O142": [-0.03, -1.48, 1.04], "O138": [1.31, 1.05, 0.69], "O150": [-1.17, 1.02, 1.0], "O291": [-1.59, -0.93, -0.95], "Zr158": [-1.41, -0.58, 2.63], "Ti118": [-0.78, -1.24, -2.71], "Zr154": [0.38, 2.32, 2.05], "O124": [-0.06, -2.72, -1.62], "Zr136": [-1.46, -2.94, -0.11], "O146": [-2.66, -1.53, 1.19], "O162": [0.26, 0.58, 3.26], "O126": [2.37, 1.64, -1.75], "O145": [2.77, -1.5, 1.23], "O125": [-2.82, 1.23, -1.54], "Ti105": [1.28, 0.86, -3.14], "O293": [2.96, -1.9, -1.58]}, "PBEsol's initial-state changes of the near atoms' lines, with no hole, eV": {"O289 1s": -0.11, "O142 1s": -0.17, "O138 1s": -0.03, "O150 1s": 0.31, "O291 1s": -0.35, "Zr158 3d": -0.07, "Ti118 2p": -0.15, "Zr154 3d": 0.18, "O124 1s": 0.18, "Zr136 3d": -0.1, "O146 1s": -0.12, "O162 1s": 0.02, "O126 1s": 0.0, "O145 1s": -0.32, "O125 1s": -0.06, "Ti105 2p": 0.05}}], "agreement_of_the_functionals_on_the_changes": {"margin": 0.1, "all methods": {"on_each_atom's_sign": {"agree": 2, "disagree": 0}, "on_each_pair's_order": {"agree": 1, "disagree": 0}}, "LAK against r²SCAN": {"on_each_atom's_sign": {"agree": 2, "disagree": 0}, "on_each_pair's_order": {"agree": 1, "disagree": 0}, "mean_difference": 0.005, "mean_absolute_difference_as_percent_of_the_mean_size": 0.8, "mean_absolute_difference_in_changes_between_atoms_as_percent_of_their_mean_size": 0.8}, "PBEsol against r²SCAN": {"on_each_atom's_sign": {"agree": 2, "disagree": 0}, "on_each_pair's_order": {"agree": 1, "disagree": 0}, "mean_difference": 0.005, "mean_absolute_difference_as_percent_of_the_mean_size": 5.3, "mean_absolute_difference_in_changes_between_atoms_as_percent_of_their_mean_size": 5.3}}, "median minutes for one hole on 32 CPUs, with each functional starting from the last one's orbitals": {"PBEsol": 13.1, "r²SCAN": 9.0, "LAK": 8.5}, "run_times": ["single points of the ground state in VASP, in PBEsol, then r²SCAN, then LAK, 2 runs (300 atoms): 2,150 to 2,194 s each on 32 vCPUs (AMD EPYC).", "single points with a core hole in VASP, in PBEsol, then r²SCAN, then LAK, 8 runs (300 atoms): 1,229 to 2,982 s each on 32 vCPUs (AMD EPYC, Intel Xeon)."]}